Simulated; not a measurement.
{"formula": "FePd3", "space_group": "Pm-3m", "property": "relaxed structure and ground state", "method": {"name": "AM05", "program": "VASP 6.6.1", "in_general": "The crystal is relaxed with density functional theory in VASP, a plane-wave PAW code, using AM05, a GGA functional, with spin. DFT starts from a learned potential's guess (PET-MAD or PET-OMat) where that lies near the starting structure, and from the starting structure too where the guess goes far. A few collinear magnetic orders are tried wherever a moment survives, and the relaxation keeps the starting symmetry unless such an order lowers it. All this is at 0 K, for perfectly ordered crystals, without zero-point energy, spin–orbit coupling, a Hubbard U or long-range dispersion forces. VASP gives the energies, forces and stresses, and our own optimiser moves the atoms and the cell, with the stress corrected for the finite cutoff."}, "values": {"volume_Å3_per_atom": 13.96, "density_g_per_cm3": 11.15, "formation_energy_eV_per_atom": -0.077, "band_gap_eV": 0.0, "magnetic_order": "ferromagnetic", "net_spin_moment_μB_per_formula_unit": 4.3, "largest_atomic_spin_moment_μB": 3.29}, "structure": {"cell": {"a": 3.822}, "sites": [["Fe", "1a", 0, 0, 0], ["Pd", "3c", 0, 0.5, 0.5]], "relaxed_in": "AM05", "starting_structure": "a calculated one from the Materials Project", "before_relaxation": {"space_group": "Pm-3m", "cell": {"a": 3.865}, "sites": [["Fe", "1a", 0, 0, 0], ["Pd", "3c", 0, 0.5, 0.5]]}}, "notes_on_the_results": {"notes": ["Relaxed FePd₃: space group Pm-3m, 4 atoms in the primitive cell, 13.96 Å³ per atom, 11.15 g/cm³", "Neighbours: Fe has 12 Pd at 2.70 Å [cuboctahedron]. Pd has 4 Fe at 2.70 Å and 8 Pd at 2.70 Å [cuboctahedron]. The shortest Fe–Fe distance is 3.82 Å.", "Formation energy: −0.077 eV per atom, from hcp Fe (space group P6_3/mmc, antiferromagnetic in AM05, unlike the real metal; AM05 puts this form 46 meV per atom lower than bcc Fe) and fcc Pd (space group Fm-3m).", "Magnetism: ferromagnetic, with a net moment of 4.30 μB per formula unit (μ₀M = 0.897 T). The moments within atomic spheres, whose radii are about 0.4 of each atom's shortest bond and so grow with it, are Fe 3.29, Pd 0.36 μB.", "This is the lowest state found from seven collinear starts. On the structure relaxed from parallel spins, rougher runs with fewer k-points give the states these energies in meV per Fe, by the share of Fe–Fe pairs that are opposed: parallel, 0; 1/3 at 3.82 Å and 2/3 at 5.41 Å, +12.7; 2/3 at 3.82 Å and 2/3 at 5.41 Å, +43; 1/3 at 3.82 Å and half at 5.41 Å, +43; all at 3.82 Å and none at 5.41 Å, +105. With each relaxed and with the full k-points, the best other state lies 39 meV per Fe higher. The list leaves out the state without moments, which lies at +1283.", "Band gap (AM05): none, so it is a metal. The density of states at the Fermi level, averaged over about 0.1 eV, is 0.73 per eV per atom. Its spin polarisation is 44%, in favour of the minority spin."]}, "run_times": {"this_calculation": ["VASP, AM05 single point, 12 runs: from 15 s (4 atoms, 5×5×5 k-mesh, spin-polarised, light settings) to 9.6 min (8 atoms, 432 k-points, spin-polarised) on 16 vCPUs, summing to 29 min.", "VASP, AM05 single point (16 atoms, 216 k-points, spin-polarised, light settings): 7.4 min on 32 vCPUs (AMD EPYC).", "The learned potential PET-OMat, finite-difference Hessian to precondition DFT's relaxation, 3 runs: from 8 s (8 atoms) to 11 s (4 atoms) on 4 vCPUs (AMD EPYC), summing to 30 s.", "VASP, AM05 relaxation, 4 runs (spin-polarised): from 83 s (4 atoms, 500 k-points, 4 steps) to 11 min (8 atoms, 192 k-points, 3 steps) on 16 vCPUs, summing to 19 min.", "VASP, AM05 single point with band energies (4 atoms, 2,048 k-points, bands at 85 k-points, spin-polarised): 90 s on 16 vCPUs (AMD EPYC).", "Together these used 17 vCPU-hours."]}}